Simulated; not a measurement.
{"formula": "K2Ni12As7", "space_group": "P-6", "property": "orbital make-up of the electronic states", "method": {"name": "r²SCAN, with Löwdin's projections of the states", "program": "our DFT code", "known_error": "In our tests on 61 crystals, our DFT code and VASP agreed within 0.05 eV on a centre and 1 point on a share nine times in ten, but another choice of orbitals often changes a share by 10 to 60% of itself, and typically moves a centre by 0.1 eV, or by 0.3 for an early metal's d and 0.7 for a metal's p."}, "notes": ["Our DFT code projects the states on free atoms' orbitals, made orthogonal by Löwdin's method, and our own script averages over energy, so counts and shares are approximate.", "A shell's centre is the mean energy of the middle 80% of its filled states, over all its element's atoms, and its marks are the means around their 10% and 90% points. Its count includes its share of the bonds, so a formally empty shell has one too.", "Energies are from the Fermi level, and states are counted down to −12 eV, or −17 for K 3p, As 4s and As 4p. A shell may have gaps between its marks, so its centre is a mean and needn't be a level. Weight in a distant band can pull a mark far out, and the centre too.", "Densities of states are of both spins, and are converged to about 5%, except beside narrow peaks and in dips. Those at the Fermi level are averaged over about 0.1 eV, so beside a steep edge they take in its tail.", "The empty d shell of K isn't projected on, though those of Ca, Sr and Ba are. So the other atoms' figures take in part of that weight, and can read up to about a fifth higher than they would beside one of those three.", "The rest of the states lies in shells that aren't named, such as most elements' outer s, or in no orbital, as between the atoms. Most metals' empty p shells aren't projected on, so their neighbours' counts and shares take in part of that weight."], "structure": {"cell": {"a": 9.474, "c": 3.797}, "sites": [["K", "1a", 0, 0, 0], ["K", "1d", "1/3", "2/3", 0.5], ["Ni", "3j", 0.1013, 0.3841, 0], ["Ni", "3j", 0.3919, 0.2079, 0], ["Ni", "3k", 0.0401, 0.7529, 0.5], ["Ni", "3k", 0.5566, 0.1291, 0.5], ["As", "1e", "2/3", "1/3", 0], ["As", "3j", 0.0668, 0.6211, 0], ["As", "3k", 0.2696, 0.0358, 0.5]], "relaxed_in": "r²SCAN", "starting_structure": "a measured one from the Crystallography Open Database"}, "values": {"filled_shells": {"K 3p": {"electrons_per_atom": 6.0, "centre_eV": -14.14, "lower_mark_eV": -14.5, "upper_mark_eV": -12.9}, "Ni 3d": {"electrons_per_atom": 8.9, "centre_eV": -2.05, "lower_mark_eV": -3.9, "upper_mark_eV": -0.8}, "As 4s": {"electrons_per_atom": 1.7, "centre_eV": -12.15, "lower_mark_eV": -13.7, "upper_mark_eV": -7.6}, "As 4p": {"electrons_per_atom": 3.9, "centre_eV": -4.62, "lower_mark_eV": -6.6, "upper_mark_eV": -1.7}}, "states_at_the_fermi_level_per_eV_per_atom": 0.61, "mean_states_per_eV_per_atom_in_ranges_from_the_fermi_level": {"−1.5 to 0 eV": 1.1, "−0.3 to 0 eV": 0.48, "0 to 0.3 eV": 0.55, "0 to 1.5 eV": 0.48}, "shares_at_the_fermi_level_percent": {"Ni 3d": 68, "As 4p": 23, "As 4s": 2, "the rest": 6}, "states_at_the_fermi_level_per_eV_per_atom_of_its_element": {"Ni 3d": 0.73, "As 4s": 0.029, "As 4p": 0.43}}, "ground_state": {"method": "r²SCAN", "program": "our DFT code", "energy_above_hull_meV_per_atom": 94, "magnetic_order": "none"}, "notes_on_the_results": {"notes": ["Within 1.5 eV of the Fermi level the density of states, per eV and atom and averaged over about 0.1 eV, is highest (2.51) at the lower end of that range. Within 1.5 eV of the Fermi level it is lowest (0.39) at +0.95 eV."]}, "run_times": {"this_property": ["Our DFT code, r²SCAN single point with density of states (21 atoms, 225 k-points, 1,088-point k-mesh for the density of states): 2.1 min on 16 vCPUs (AMD EPYC)."]}}